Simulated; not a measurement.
{"formula": "ScZr2Ir3", "space_group": "P4/mmm", "property": "Bader charges", "method": {"name": "r²SCAN, with Bader's analysis of the density", "program": "our DFT code", "known_error": "In our tests on over 100 crystals, our DFT code's and VASP's mean charges of an element differed by 0.01 e in the median, and by about 0.3 e at most, in perchlorates, where our DFT code's match a calculation with all the electrons."}, "notes": ["A Bader charge is not an oxidation state: in a salt it's usually smaller, and in an alloy it also counts how the atoms share the space.", "Our own script averages the atoms' charges, and gives any maximum of the density on a bond between two like atoms of a non-metal or metalloid to those atoms.", "Electrons between the atoms, as in an electride, count as an atom's unless the density has a maximum there.", "The values leave out spin–orbit coupling."], "values": {"mean_charges_e": {"Sc": 1.63, "Zr": 1.74, "Ir": -1.7}, "mean_basin_volumes_Å3": {"Sc": 9.8, "Zr": 12.4, "Ir": 23.4}}, "structure": {"cell": {"a": 3.351, "c": 9.343}, "sites": [["Sc", "1a", 0, 0, 0], ["Zr", "2g", 0, 0, 0.3302], ["Ir", "1d", 0.5, 0.5, 0.5], ["Ir", "2h", 0.5, 0.5, 0.167]], "relaxed_in": "r²SCAN", "starting_structure": "a calculated one from the Alexandria database"}, "ground_state": {"method": "r²SCAN", "program": "our DFT code", "energy_above_hull_meV_per_atom": 76, "magnetic_order": "none"}, "run_times": {"this_property": ["Our DFT code, r²SCAN single point with Bader charges (6 atoms, 864 k-points): 17 s on 4 vCPUs (AMD EPYC)."]}}